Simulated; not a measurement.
{"subject": "A step of wet etching: the Si–O bond of SiF₃–OSn(OH)₃, attacked in water by water, with 3 further water molecules", "context": "The cluster is a free molecule that stands for one site of a silicate of Sn, with no lattice to hold it. A metal starts with at most four neighbours here, fewer than it has in many solids, and so may react far more easily than its film. Its levels include its uptake of water, which is taken to be fast, so they aren't like for like with a nonmetal's. It can take up only the case's own few waters, which it shares with any second metal, so it may still have too few. The etchant is met in rinses and every aqueous bath. Clusters and etchants are crossed systematically, so this needn't be a workable etch, and one step's rate isn't a film's etch rate.", "cluster_smiles": "[OH][Sn]([OH])([OH])[O:2][Si:1](F)(F)F", "etchant_smiles": "[OH2:3]", "numbered_atoms": "1 is the centre, 2 leaves it, and 3 or an atom like it attacks. Protons on N, O, S and halogens are free to move, so the names are of the starting forms.", "total_charge": 0, "method": {"search": "A learned potential (OrbMol-v2), with a correction for the solvent that we fitted to DFT, searched at random for the complexes, intermediates and saddles, with protons passing directly or by way of the other molecules. It kept only paths on which the named etchant breaks the named bond, though a water may bind the centre too, and which leave the cluster's other bonds whole. So an attack by another of the molecules, on another bond or on a capping group may be faster. It also left out structures with a further bridge to a metal, which can be much lower. Most of that search ran on a quicker network that we taught to copy the potential, which then refined the lowest. A second search tried more of the waters on each metal, and other ways of sharing them and their protons, at the minima and saddles of the likelier paths, and a third did so again at those that then seemed to decide the barrier. DFT converged those that seemed clearly lower, and ωB97M-V chose among them. B3LYP-D4 binds each of a metal's ligands about 10 kJ/mol more weakly than ωB97M-V. That, and its liking for H₃O⁺, were then allowed for in choosing those forms, the paths and the side wells. All structures are closed shells, so no path by way of radicals, or of the solid's own electrons and holes, was searched.", "structures_and_vibrations": "B3LYP-D4 in PySCF, in a C-PCM continuum of water with SMD's radii (but at least 2 Å for metals), then converged the lowest candidates, followed each saddle downhill to both its ends by relaxations in short steps, and gave the vibrations, by differences of its forces. Its basis is def2-SVP on H to F, and def2-TZVP on heavier atoms without the main groups' f functions, with diffuse functions on N, chalcogens and halogens. Every structure, vibration and energy here is from DFT or beyond. ", "energies": "Final energies are single points by PySCF, in the def2-TZVPD basis with density fitting, in SMD's continuum of water at 25 °C, with SMD18's radii for Br and I and at least 2 Å for each metal. Elements past Kr have def2's scalar-relativistic core potentials, and there is no other relativity, no spin–orbit coupling and no counterpoise correction. The second continuum is C-PCM, with 1.2 times the van der Waals radii (1.32 Å for H, and at least 2.4 Å for metals) and no surface tensions. The values in a vacuum are on the same structures. There most ions with two or more negative charges don't bind their last electrons, which only the basis holds in. CCSD(T) is a composite estimate of its basis limit in a vacuum, with ωB97M-V's solvation energy added: Hartree–Fock in quadruple zeta, MP2's correlation extrapolated from triple and quadruple zeta (both by PySCF), and Psi4's DLPNO-CCSD(T) less its local MP2 in triple zeta, with its normal cut-offs, but for a tight one on pairs and looser ones on triples. The bases are jun-cc-pV(n+d)Z for H, B to F and Al to Cl, cc-pwCVnZ for the d block, and aug-cc-pwCVnZ less its highest diffuse shell for the heavier p block, with core potentials from Cu on. The d block's outer cores and the heavier p block's d shells are correlated, and other cores are frozen. On 14 small reactions of ours, the local approximation was 0.014 eV (0.6% of their mean size) from canonical CCSD(T) on average, and at most 0.04 eV (3%), and bound every complex a little too weakly.", "charges_and_bond_orders": "Charges, Wiberg's bond orders (both in intrinsic atomic orbitals) and frontier levels are ωB97M-V's in SMD. Atoms are numbered by their lines in that point's own structure, and angles are in degrees.", "free_energies": "A free energy adds to each method's energy the zero-point and thermal terms of a rigid rotor and harmonic oscillator, with Grimme's free-rotor entropy for soft modes, at 1 mol/L. Each state is the lowest arrangement that was found for it, with no symmetry number or entropy of conformers, so values are for one bond. Changes of conformer and of hydrogen bonds, the moves of protons away from an intermediate's centre or within the reactants' and products' complexes, and a metal's uptake of water are all taken to be fast.", "barriers_and_rates": "The barrier is the largest rise in free energy along the path, from the separate reactants, their complex, or any intermediate that is reached before that rise's top. B3LYP-D4, with estimated thermal terms, judges which minima off the path are so reached. But where such a minimum seemed deep enough to raise the barrier, and its way in lay within about 30 kJ/mol of that top, ωB97M-V at 25 °C settles it for all methods. Every method's barrier is along the path that is lowest by ωB97M-V, which needn't be its own lowest. Rates are Eyring's, with no tunnelling or recrossing. The continuum is that of pure water at 25 °C at every temperature, which is a rough stand-in for a hot or concentrated bath, and its own entropy is counted in the energy. Bringing molecules together costs a gas's entropy here, so a barrier from the separate reactants probably grows too fast with temperature, by roughly 15 kJ/mol in 100 K, and these rates give no reliable activation energy."}, "known_errors": "These calculations missed their check against measurements, in every method. On 31 measured rates of molecules in water, ωB97M-V's barriers are 13 kJ/mol (17%) off on average, which is over a hundredfold in rate. It orders 49 of 53 clearly different pairs of molecules' rates rightly, but its differences are about as far off as the measured ones are large. Against 19 etch rates of Si, Ge and their compounds, each taken as one site's barrier, it's 27 kJ/mol (30%) off, and orders only 16 of 21 clear pairs rightly, so it doesn't predict selectivities. Its 22 activation energies are 30 kJ/mol (51%) too low on average. No molecule tested an oxidation, fluoride's attack on Si, or any bond of Si or Ge but Si–O, and nothing tested HfO₂, ZrO₂, a low-k film or any III–V compound but AlN. For Si–O bonds, ωB97M-V's barriers are 13 kJ/mol (19%) too high on average for four methylsiloxanes with H₃O⁺ and OH⁻, but 30 (30%) too low against six etch rates of silica. In our own tests, three new searches in place of the one, with an earlier and less thorough way of following them up, moved 102 barriers by 4 kJ/mol (6%) on average, 13 of them by over 10, and by at most 26. Converging and vibrating the structures again in a triple-zeta basis on every atom moved 21 smaller cases' barriers by 1.2 kJ/mol (1.4%) on average, and by at most 4. The forces leave out the grid's response. Adding it, on a finer grid, moved 34 structures' free energies by 0.3 kJ/mol on average (0.4% of a typical barrier), and by at most 3.", "separate_reactants": {"about": "The zero of every level is the cluster alone at 1 mol/L, and the etchant together with its waters at 13.8 mol/L, which is pure water's 55.3 shared among such clusters, each in the continuum. Its metal has taken up no more water there, so the other levels include any that it then binds.", "cluster": {"centre": "Si6", "centre's_charge": 2.13, "centre's_neighbours": [{"atoms": "Si6–O5", "group": "O(Sn), which leaves", "length_ang": 1.573, "bond_order": 0.87, "charge": -1.03, "hydrogen_bonds_accepted": 0}, {"atoms": "Si6–F7", "group": "F", "length_ang": 1.59, "bond_order": 0.65, "charge": -0.57, "hydrogen_bonds_accepted": 0, "angle_from_the_leaving_atom": 112}, {"atoms": "Si6–F8", "group": "F", "length_ang": 1.59, "bond_order": 0.65, "charge": -0.57, "hydrogen_bonds_accepted": 0, "angle_from_the_leaving_atom": 113}, {"atoms": "Si6–F9", "group": "F", "length_ang": 1.591, "bond_order": 0.65, "charge": -0.57, "hydrogen_bonds_accepted": 0, "angle_from_the_leaving_atom": 113}], "highest_filled_eV": -11.741, "lowest_empty_eV": -0.347, "imaginary_modes_counted_as_real_per_cm": ["26i"]}, "etchant_with_its_waters": {"molecules": "4 H₂O", "highest_filled_eV": -11.552}}, "mechanism": "associative: the centre takes a new group, and the bond breaks afterwards", "lowest_path_found": [{"point": "the reactants' complex", "molecules": "SiSnH₇O₆F₃ + 2 H₂O", "free_energy_at_25_C_kJ_per_mol": {"ωB97M-V": -49.9, "PBE0-D3(BJ)": -39.1, "r²SCAN-D4": -58.5, "LC-ωPBE-D3(BJ)": -44.2, "ωB97M-V in C-PCM": -55.6}, "energy_without_thermal_terms_by_ωB97M-V_kJ_per_mol": -112.1, "centre": "Si6", "centre's_charge": 2.09, "centre's_neighbours": [{"atoms": "Si6–O5", "group": "O(Sn), which leaves", "length_ang": 1.567, "bond_order": 0.93, "charge": -1.05, "hydrogen_bonds_accepted": 0}, {"atoms": "Si6–F7", "group": "F", "length_ang": 1.597, "bond_order": 0.63, "charge": -0.58, "hydrogen_bonds_accepted": 0, "angle_from_the_leaving_atom": 115}, {"atoms": "Si6–F8", "group": "F", "length_ang": 1.597, "bond_order": 0.64, "charge": -0.58, "hydrogen_bonds_accepted": 0, "angle_from_the_leaving_atom": 115}, {"atoms": "Si6–F9", "group": "F", "length_ang": 1.597, "bond_order": 0.64, "charge": -0.58, "hydrogen_bonds_accepted": 0, "angle_from_the_leaving_atom": 112}]}, {"point": "saddle 1", "what": "Between the two ends of its descents, Si6–O10 forms.", "unstable_mode_per_cm": "171i", "that_mode_mostly_changes": ["Si6–O10"], "free_energy_at_25_C_kJ_per_mol": {"ωB97M-V": -23.7, "PBE0-D3(BJ)": -5.6, "r²SCAN-D4": -27.7, "LC-ωPBE-D3(BJ)": -14.4, "ωB97M-V in C-PCM": -27.2}, "energy_without_thermal_terms_by_ωB97M-V_kJ_per_mol": -95.6, "centre": "Si6", "centre's_charge": 2.03, "centre's_neighbours": [{"atoms": "Si6–O5", "group": "O(Sn), which leaves", "length_ang": 1.581, "bond_order": 0.87, "charge": -1.05, "hydrogen_bonds_accepted": 0}, {"atoms": "Si6–F7", "group": "F", "length_ang": 1.653, "bond_order": 0.56, "charge": -0.6, "hydrogen_bonds_accepted": 1, "angle_from_the_leaving_atom": 101}, {"atoms": "Si6–F8", "group": "F", "length_ang": 1.605, "bond_order": 0.63, "charge": -0.58, "hydrogen_bonds_accepted": 0, "angle_from_the_leaving_atom": 120}, {"atoms": "Si6–F9", "group": "F", "length_ang": 1.609, "bond_order": 0.62, "charge": -0.58, "hydrogen_bonds_accepted": 0, "angle_from_the_leaving_atom": 122}, {"atoms": "Si6–O10", "group": "OH₂", "length_ang": 2.264, "bond_order": 0.23, "charge": -0.74, "hydrogen_bonds_accepted": 0, "angle_from_the_leaving_atom": 85}]}, {"point": "intermediate 1", "what": "an adduct", "molecules": "SiSnH₉O₇F₃ + H₂O", "free_energy_at_25_C_kJ_per_mol": {"ωB97M-V": -28.9, "PBE0-D3(BJ)": -13.2, "r²SCAN-D4": -35.7, "LC-ωPBE-D3(BJ)": -23.3, "ωB97M-V in C-PCM": -32.4}, "energy_without_thermal_terms_by_ωB97M-V_kJ_per_mol": -102.3, "centre": "Si6", "centre's_charge": 2.01, "centre's_neighbours": [{"atoms": "Si6–O5", "group": "O(Sn), which leaves", "length_ang": 1.603, "bond_order": 0.82, "charge": -1.06, "hydrogen_bonds_accepted": 0}, {"atoms": "Si6–F7", "group": "F", "length_ang": 1.693, "bond_order": 0.52, "charge": -0.61, "hydrogen_bonds_accepted": 1, "angle_from_the_leaving_atom": 95}, {"atoms": "Si6–F8", "group": "F", "length_ang": 1.621, "bond_order": 0.61, "charge": -0.59, "hydrogen_bonds_accepted": 0, "angle_from_the_leaving_atom": 122}, {"atoms": "Si6–F9", "group": "F", "length_ang": 1.627, "bond_order": 0.6, "charge": -0.6, "hydrogen_bonds_accepted": 0, "angle_from_the_leaving_atom": 123}, {"atoms": "Si6–O10", "group": "OH₂", "length_ang": 1.934, "bond_order": 0.38, "charge": -0.71, "hydrogen_bonds_accepted": 0, "angle_from_the_leaving_atom": 89}]}, {"point": "saddle 2", "what": "Between the two ends of its descents, H18 moves from O10 to O13.", "unstable_mode_per_cm": "652i", "that_mode_mostly_changes": ["O13–H18", "O10–H18"], "free_energy_at_25_C_kJ_per_mol": {"ωB97M-V": -29.2, "PBE0-D3(BJ)": -16.9, "r²SCAN-D4": -40.8, "LC-ωPBE-D3(BJ)": -27.0, "ωB97M-V in C-PCM": -32.7}, "energy_without_thermal_terms_by_ωB97M-V_kJ_per_mol": -95.9, "note": "By ωB97M-V, with the thermal terms, it lies under a neighbouring minimum, and so is no barrier from that side.", "centre": "Si6", "centre's_charge": 2.0, "centre's_neighbours": [{"atoms": "Si6–O5", "group": "O(Sn), which leaves", "length_ang": 1.619, "bond_order": 0.79, "charge": -1.05, "hydrogen_bonds_accepted": 0}, {"atoms": "Si6–F7", "group": "F", "length_ang": 1.718, "bond_order": 0.5, "charge": -0.62, "hydrogen_bonds_accepted": 1, "angle_from_the_leaving_atom": 92}, {"atoms": "Si6–F8", "group": "F", "length_ang": 1.631, "bond_order": 0.6, "charge": -0.6, "hydrogen_bonds_accepted": 0, "angle_from_the_leaving_atom": 122}, {"atoms": "Si6–F9", "group": "F", "length_ang": 1.639, "bond_order": 0.59, "charge": -0.6, "hydrogen_bonds_accepted": 0, "angle_from_the_leaving_atom": 124}, {"atoms": "Si6–O10", "group": "OH₂", "length_ang": 1.829, "bond_order": 0.47, "charge": -0.78, "hydrogen_bonds_accepted": 0, "angle_from_the_leaving_atom": 91}], "other_changing_bonds": [{"atoms": "O10–H18", "length_ang": 1.2, "bond_order": 0.42}, {"atoms": "O13–H18", "length_ang": 1.216, "bond_order": 0.41}]}, {"point": "intermediate 2", "what": "an adduct", "molecules": "SiSnH₉O₇F₃ + H₂O", "free_energy_at_25_C_kJ_per_mol": {"ωB97M-V": -43.2, "PBE0-D3(BJ)": -28.9, "r²SCAN-D4": -50.1, "LC-ωPBE-D3(BJ)": -40.1, "ωB97M-V in C-PCM": -42.8}, "energy_without_thermal_terms_by_ωB97M-V_kJ_per_mol": -118.5, "centre": "Si6", "centre's_charge": 1.98, "centre's_neighbours": [{"atoms": "Si6–O5", "group": "O(Sn), which leaves", "length_ang": 1.634, "bond_order": 0.76, "charge": -1.04, "hydrogen_bonds_accepted": 0}, {"atoms": "Si6–F7", "group": "F", "length_ang": 1.636, "bond_order": 0.6, "charge": -0.6, "hydrogen_bonds_accepted": 0, "angle_from_the_leaving_atom": 119}, {"atoms": "Si6–F8", "group": "F", "length_ang": 1.742, "bond_order": 0.46, "charge": -0.61, "hydrogen_bonds_accepted": 1, "angle_from_the_leaving_atom": 94}, {"atoms": "Si6–F9", "group": "F", "length_ang": 1.733, "bond_order": 0.47, "charge": -0.62, "hydrogen_bonds_accepted": 1, "angle_from_the_leaving_atom": 93}, {"atoms": "Si6–O12", "group": "OH", "length_ang": 1.683, "bond_order": 0.66, "charge": -0.89, "hydrogen_bonds_accepted": 1, "angle_from_the_leaving_atom": 117}]}, {"point": "saddle 3", "what": "Between the two ends of its descents, H18 moves from O10 to O5 and H21 moves from O1 to O10.", "unstable_mode_per_cm": "497i", "that_mode_mostly_changes": ["O5–H18", "O10–H18"], "free_energy_at_25_C_kJ_per_mol": {"ωB97M-V": -9.8, "PBE0-D3(BJ)": -1.0, "r²SCAN-D4": -25.1, "LC-ωPBE-D3(BJ)": -10.1, "ωB97M-V in C-PCM": -8.1}, "energy_without_thermal_terms_by_ωB97M-V_kJ_per_mol": -78.7, "centre": "Si6", "centre's_charge": 2.0, "centre's_neighbours": [{"atoms": "Si6–O5", "group": "O(Sn), which leaves", "length_ang": 1.667, "bond_order": 0.67, "charge": -0.95, "hydrogen_bonds_accepted": 1}, {"atoms": "Si6–F7", "group": "F", "length_ang": 1.736, "bond_order": 0.46, "charge": -0.62, "hydrogen_bonds_accepted": 1, "angle_from_the_leaving_atom": 92}, {"atoms": "Si6–F8", "group": "F", "length_ang": 1.637, "bond_order": 0.61, "charge": -0.59, "hydrogen_bonds_accepted": 0, "angle_from_the_leaving_atom": 119}, {"atoms": "Si6–F9", "group": "F", "length_ang": 1.694, "bond_order": 0.52, "charge": -0.64, "hydrogen_bonds_accepted": 0, "angle_from_the_leaving_atom": 93}, {"atoms": "Si6–O12", "group": "OH", "length_ang": 1.678, "bond_order": 0.68, "charge": -0.88, "hydrogen_bonds_accepted": 1, "angle_from_the_leaving_atom": 116}], "other_changing_bonds": [{"atoms": "O1–H21", "length_ang": 1.595, "bond_order": 0.16}, {"atoms": "O5–H18", "length_ang": 1.27, "bond_order": 0.35}, {"atoms": "O10–H18", "length_ang": 1.158, "bond_order": 0.47}, {"atoms": "O10–H21", "length_ang": 1.023, "bond_order": 0.66}]}, {"point": "intermediate 3", "what": "an adduct", "molecules": "SiSnH₉O₇F₃ + H₂O", "free_energy_at_25_C_kJ_per_mol": {"ωB97M-V": -34.4, "PBE0-D3(BJ)": -20.2, "r²SCAN-D4": -41.1, "LC-ωPBE-D3(BJ)": -29.9, "ωB97M-V in C-PCM": -34.0}, "energy_without_thermal_terms_by_ωB97M-V_kJ_per_mol": -107.8, "centre": "Si6", "centre's_charge": 2.03, "centre's_neighbours": [{"atoms": "Si6–O5", "group": "OH(Sn), which leaves", "length_ang": 1.795, "bond_order": 0.5, "charge": -0.84, "hydrogen_bonds_accepted": 0}, {"atoms": "Si6–F7", "group": "F", "length_ang": 1.63, "bond_order": 0.6, "charge": -0.59, "hydrogen_bonds_accepted": 0, "angle_from_the_leaving_atom": 88}, {"atoms": "Si6–F8", "group": "F", "length_ang": 1.675, "bond_order": 0.55, "charge": -0.63, "hydrogen_bonds_accepted": 0, "angle_from_the_leaving_atom": 179}, {"atoms": "Si6–F9", "group": "F", "length_ang": 1.645, "bond_order": 0.57, "charge": -0.58, "hydrogen_bonds_accepted": 1, "angle_from_the_leaving_atom": 90}, {"atoms": "Si6–O10", "group": "OH", "length_ang": 1.664, "bond_order": 0.69, "charge": -0.87, "hydrogen_bonds_accepted": 2, "angle_from_the_leaving_atom": 88}]}, {"point": "held point 1", "what": "No lower saddle was found for this part, in which Si6–O5 breaks. In its place this is the structure relaxed with O5–Si6 held apart, from which DFT falls to the bonded side when it's let go.", "force_left_on_that_bond_eV_per_ang": 0.06, "free_energy_at_25_C_kJ_per_mol": {"ωB97M-V": -19.0, "PBE0-D3(BJ)": -10.8, "r²SCAN-D4": -32.1, "LC-ωPBE-D3(BJ)": -14.1, "ωB97M-V in C-PCM": -24.5}, "energy_without_thermal_terms_by_ωB97M-V_kJ_per_mol": -76.0, "centre": "Si6", "centre's_charge": 2.11, "centre's_neighbours": [{"atoms": "Si6–O5", "group": "OH(Sn), which leaves", "length_ang": 3.368, "bond_order": 0, "charge": -0.89, "hydrogen_bonds_accepted": 1}, {"atoms": "Si6–F7", "group": "F", "length_ang": 1.603, "bond_order": 0.62, "charge": -0.56, "hydrogen_bonds_accepted": 1, "angle_from_the_leaving_atom": 69}, {"atoms": "Si6–F8", "group": "F", "length_ang": 1.593, "bond_order": 0.65, "charge": -0.58, "hydrogen_bonds_accepted": 0, "angle_from_the_leaving_atom": 171}, {"atoms": "Si6–F9", "group": "F", "length_ang": 1.592, "bond_order": 0.65, "charge": -0.57, "hydrogen_bonds_accepted": 0, "angle_from_the_leaving_atom": 71}, {"atoms": "Si6–O10", "group": "OH", "length_ang": 1.571, "bond_order": 0.91, "charge": -0.96, "hydrogen_bonds_accepted": 0, "angle_from_the_leaving_atom": 79}]}, {"point": "the products' complex", "molecules": "SnH₉O₆⁺ + SiH₂O₂F₃⁻", "free_energy_at_25_C_kJ_per_mol": {"ωB97M-V": -36.6, "PBE0-D3(BJ)": -23.9, "r²SCAN-D4": -44.2, "LC-ωPBE-D3(BJ)": -33.7, "ωB97M-V in C-PCM": -25.3}, "energy_without_thermal_terms_by_ωB97M-V_kJ_per_mol": -111.2, "centre": "Si6", "centre's_charge": 2.01, "centre's_neighbours": [{"atoms": "Si6–O5", "group": "OH₂(Sn), which leaves", "length_ang": 3.771, "bond_order": 0, "charge": -0.71, "hydrogen_bonds_accepted": 0}, {"atoms": "Si6–F7", "group": "F", "length_ang": 1.721, "bond_order": 0.46, "charge": -0.6, "hydrogen_bonds_accepted": 1}, {"atoms": "Si6–F8", "group": "F", "length_ang": 1.692, "bond_order": 0.52, "charge": -0.64, "hydrogen_bonds_accepted": 0}, {"atoms": "Si6–F9", "group": "F", "length_ang": 1.631, "bond_order": 0.61, "charge": -0.6, "hydrogen_bonds_accepted": 0}, {"atoms": "Si6–O10", "group": "OH", "length_ang": 1.677, "bond_order": 0.67, "charge": -0.88, "hydrogen_bonds_accepted": 1}, {"atoms": "Si6–O12", "group": "OH", "length_ang": 1.676, "bond_order": 0.67, "charge": -0.87, "hydrogen_bonds_accepted": 1}]}], "barrier": {"at_25_C_kJ_per_mol": {"ωB97M-V": 40.1, "PBE0-D3(BJ)": 38.2, "r²SCAN-D4": 33.4, "LC-ωPBE-D3(BJ)": 34.1, "ωB97M-V in C-PCM": 47.5}, "range_over_the_methods_kJ_per_mol": 14.1, "that_range_as_percent_of_ωB97M-V's_barrier": 35, "by_ωB97M-V_it_runs": "from the reactants' complex to saddle 3", "its_parts_by_ωB97M-V_kJ_per_mol": {"energy_in_a_vacuum": 62.0, "the_continuum": -28.6, "zero_point_energy": -2.6, "thermal_enthalpy": -7.0, "minus_T_times_entropy": 16.3}, "the_same_rise_by_the_structures'_B3LYP-D4_kJ_per_mol": 38.5}, "rates": [{"celsius": 25, "barrier_by_ωB97M-V_kJ_per_mol": 40.1, "log10_of_the_rate_per_second_in_pure_water": {"ωB97M-V": 5.8, "PBE0-D3(BJ)": 6.1, "r²SCAN-D4": 6.9, "LC-ωPBE-D3(BJ)": 6.8, "ωB97M-V in C-PCM": 4.5}}, {"celsius": 80, "barrier_by_ωB97M-V_kJ_per_mol": 42.6, "log10_of_the_rate_per_second_in_pure_water": {"ωB97M-V": 6.6, "PBE0-D3(BJ)": 6.8, "r²SCAN-D4": 7.6, "LC-ωPBE-D3(BJ)": 7.4, "ωB97M-V in C-PCM": 5.5}}, {"celsius": 160, "barrier_by_ωB97M-V_kJ_per_mol": 46.4, "log10_of_the_rate_per_second_in_pure_water": {"ωB97M-V": 7.4, "PBE0-D3(BJ)": 7.6, "r²SCAN-D4": 8.2, "LC-ωPBE-D3(BJ)": 8.1, "ωB97M-V in C-PCM": 6.5}}], "net_reaction": {"about": "That bond's reaction with the neutral reagent, between separate molecules in the continuum with no explicit water, each at 1 mol/L but for water, which is pure. Against eight measured equilibria, ωB97M-V's net reactions are 28 kJ/mol (109%) too favourable for the four in which HF replaces a borate's OH, and 6 (47%) off on average for the rest.", "smiles": "O + [OH][Sn]([OH])([OH])[O][Si](F)(F)F >> O[Si](F)(F)F + [OH][Sn]([OH])([OH])[OH]", "free_energy_at_25_C_kJ_per_mol": {"ωB97M-V": 1.3, "PBE0-D3(BJ)": 0.8, "r²SCAN-D4": -1.2, "LC-ωPBE-D3(BJ)": 3.6, "CCSD(T)": 1.5, "ωB97M-V in C-PCM": -0.1}, "energy_without_thermal_terms_by_ωB97M-V_kJ_per_mol": 23.3}, "other_saddles_or_held_points": {"about": "These are the structures' own B3LYP-D4 energies, with no thermal terms, above the reactants' complex. None is on the paths above.", "list": [{"between": ["the reactants' complex", "intermediate 2"], "is_a_saddle": true, "energy_kJ_per_mol": 36.7, "changing_bonds_ang": ["Si–O 1.88", "O–H 1.04", "O–H 1.18", "O–H 1.25", "O–H 1.49"]}, {"between": ["intermediate 3", "an adduct"], "is_a_saddle": true, "energy_kJ_per_mol": 39.6, "changing_bonds_ang": ["O–H 1.23", "O–H 1.19"]}, {"between": ["intermediate 3", "an adduct"], "is_a_saddle": true, "energy_kJ_per_mol": 40.2, "changing_bonds_ang": ["Si–O 3.07"]}, {"between": ["the products' complex", "an adduct"], "is_a_saddle": true, "energy_kJ_per_mol": 40.3, "changing_bonds_ang": ["O–Si 2.95", "O–H 1.02", "O–H 1.56"]}, {"between": ["intermediate 1", "an adduct"], "is_a_saddle": true, "energy_kJ_per_mol": 51.0, "changing_bonds_ang": ["O–H 1.35", "O–H 1.02", "O–H 1.11", "O–H 1.58"]}, {"between": ["intermediate 3", "intermediate 1"], "is_a_saddle": true, "energy_kJ_per_mol": 56.2, "changing_bonds_ang": ["O–H 1.35", "O–H 1.27", "O–H 1.16", "O–H 1.03", "O–H 1.09", "O–H 1.52"]}]}, "starts_in_the_search": 10670, "series": ["SiF₃ bound to a metal through O, in which what changes is the group that leaves", "SiF₃–OSn(OH)₃ with each etchant"], "structures_ang": {"the separate cluster": ["O 2.213 0.956 -1.183", "Sn 0.502 0.003 -1.011", "O 0.722 -1.949 -1.141", "O -1.029 0.568 -2.116", "O 0.092 0.441 0.887", "Si -0.738 0.092 2.177", "F -1.473 1.366 2.779", "F 0.172 -0.476 3.351", "F -1.869 -0.999 1.928", "H 2.603 0.844 -2.068", "H -0.103 -2.384 -1.420", "H -1.092 1.538 -2.183"], "the reactants' complex": ["O 2.600 0.949 0.701", "Sn 0.617 0.939 0.346", "O -1.322 0.455 -0.028", "O 1.015 -1.047 -0.642", "O 0.797 1.719 -1.567", "Si -0.203 1.842 -2.767", "F -0.786 0.454 -3.303", "F -1.487 2.751 -2.491", "F 0.491 2.507 -4.043", "O -1.404 -2.145 -0.467", "O -0.541 -2.605 2.078", "O 0.121 2.658 1.289", "O 0.492 -0.218 2.220", "H 3.060 1.475 0.027", "H -1.917 0.880 0.610", "H 0.216 -1.642 -0.680", "H -1.959 -2.493 -1.181", "H -1.622 -1.179 -0.355", "H 0.903 3.057 1.702", "H 0.087 -1.150 2.177", "H 1.729 -1.553 -0.219", "H -1.256 -2.736 2.720", "H -0.975 -2.614 1.193", "H 1.344 -0.303 2.680"], "saddle 1": ["O -0.311 3.049 0.533", "Sn 0.373 1.150 0.524", "O 2.282 1.624 0.975", "O -1.670 0.676 -0.272", "O 0.738 -0.773 -0.034", "Si 0.256 -2.275 0.077", "F 0.019 -2.655 -1.515", "F 1.317 -3.441 0.376", "F -1.231 -2.662 0.551", "O 0.515 -1.975 2.306", "O -0.981 -0.261 -2.709", "O 0.841 1.455 -1.667", "O -0.331 0.522 2.337", "H 0.352 3.638 0.927", "H 2.841 0.831 0.992", "H -2.290 1.425 -0.251", "H -0.010 -2.575 2.858", "H 0.174 -1.051 2.492", "H -0.690 -1.184 -2.583", "H 0.275 0.881 -2.247", "H -1.646 0.347 -1.209", "H 0.693 2.371 -1.959", "H -1.457 -0.235 -3.554", "H -0.057 1.119 3.052"], "intermediate 1": ["O -0.322 3.045 0.578", "Sn 0.398 1.163 0.511", "O 2.300 1.665 0.961", "O -1.666 0.686 -0.245", "O 0.753 -0.744 -0.067", "Si 0.237 -2.238 0.193", "F 0.068 -2.636 -1.445", "F 1.254 -3.478 0.434", "F -1.324 -2.601 0.475", "O 0.389 -1.937 2.097", "O -0.930 -0.328 -2.647", "O 0.809 1.502 -1.681", "O -0.275 0.491 2.340", "H 0.327 3.635 0.994", "H 2.874 0.883 0.947", "H -2.276 1.444 -0.251", "H -0.060 -2.561 2.691", "H 0.101 -0.977 2.351", "H -0.598 -1.223 -2.427", "H 0.263 0.890 -2.243", "H -1.642 0.327 -1.171", "H 0.603 2.406 -1.975", "H -1.396 -0.402 -3.494", "H 0.113 0.989 3.076"], "saddle 2": ["O -0.328 3.013 0.644", "Sn 0.433 1.162 0.468", "O 2.322 1.673 0.939", "O -1.657 0.678 -0.213", "O 0.763 -0.735 -0.096", "Si 0.234 -2.229 0.236", "F 0.143 -2.640 -1.430", "F 1.265 -3.469 0.477", "F -1.348 -2.633 0.385", "O 0.272 -1.885 2.031", "O -0.907 -0.363 -2.617", "O 0.776 1.530 -1.709", "O -0.212 0.449 2.347", "H 0.318 3.601 1.066", "H 2.905 0.898 0.911", "H -2.267 1.435 -0.222", "H -0.202 -2.502 2.610", "H 0.014 -0.746 2.308", "H -0.540 -1.240 -2.373", "H 0.236 0.896 -2.255", "H -1.652 0.302 -1.132", "H 0.537 2.427 -2.001", "H -1.365 -0.475 -3.464", "H 0.260 0.853 3.093"], "intermediate 2": ["O -0.132 0.067 2.282", "Sn -0.323 -1.238 0.570", "O -2.098 -1.999 1.112", "O 0.796 -2.640 1.458", "O -1.039 0.298 -0.483", "Si -0.481 1.204 -1.724", "F -1.525 1.735 -2.865", "F -0.178 -0.169 -2.753", "F -0.750 2.695 -0.882", "O -0.457 2.574 1.805", "O 1.729 -0.464 0.038", "O 1.175 1.502 -1.764", "O -0.227 -2.351 -1.345", "H 0.682 -0.066 2.799", "H -2.827 -1.484 0.730", "H 0.226 -3.332 1.832", "H 0.536 -2.948 -1.443", "H -0.562 2.666 0.831", "H 1.739 0.250 -0.653", "H 2.362 -1.145 -0.248", "H 0.320 3.110 2.031", "H 1.435 2.342 -1.355", "H -0.224 1.073 2.103", "H -0.176 -1.681 -2.077"], "saddle 3": ["O -1.683 0.748 1.843", "Sn -0.384 1.168 0.315", "O 1.263 1.681 1.352", "O -1.074 3.012 -0.079", "O 0.094 -0.880 0.311", "Si 0.791 -1.879 -0.826", "F -0.437 -1.497 -1.992", "F 0.284 -3.432 -0.923", "F 2.020 -2.381 0.227", "O -0.667 -1.487 2.511", "O -1.940 0.439 -1.095", "O 1.886 -1.144 -1.863", "O 0.852 1.335 -1.564", "H -1.776 1.504 2.444", "H 1.770 0.891 1.601", "H -0.353 3.596 -0.364", "H 0.337 1.599 -2.347", "H -0.196 -1.321 1.467", "H -1.565 -0.328 -1.599", "H -2.232 1.098 -1.748", "H -1.176 -0.600 2.527", "H 2.809 -1.198 -1.568", "H 0.029 -1.433 3.189", "H 1.349 0.510 -1.821"], "intermediate 3": ["O -1.319 3.018 0.857", "Sn -0.380 1.395 0.121", "O -1.383 0.065 1.230", "O -1.912 1.208 -1.529", "O 0.552 -0.264 -0.960", "Si 0.107 -1.962 -1.338", "F 1.461 -2.059 -2.241", "F -0.283 -3.547 -1.716", "F -1.246 -1.431 -2.109", "O 0.040 -2.246 0.300", "O 1.903 -1.131 2.029", "O 1.254 1.327 1.575", "O 0.791 2.453 -1.124", "H -1.937 2.773 1.564", "H -0.989 -0.823 1.139", "H -2.830 1.362 -1.245", "H 1.254 -1.601 1.455", "H -0.238 -3.140 0.553", "H 1.552 0.376 1.802", "H 1.187 0.117 -1.589", "H -1.894 0.311 -1.923", "H 2.047 1.816 1.296", "H 1.698 -1.413 2.934", "H 0.566 3.395 -1.080"], "held point 1": ["O -0.223 1.580 0.588", "Sn -0.200 -0.619 1.161", "O 1.851 -0.725 0.935", "O -0.155 0.225 2.995", "O -0.465 -0.748 -0.850", "Si 2.146 0.681 -2.426", "F 1.066 1.788 -2.007", "F 3.210 1.459 -3.320", "F 1.397 -0.289 -3.442", "O 2.859 -0.024 -1.216", "O -0.555 -2.552 1.650", "O -2.946 0.180 -1.291", "O -2.418 -0.341 1.243", "H 0.144 1.775 -0.294", "H 2.327 -0.342 1.690", "H -0.237 -0.465 3.671", "H -2.706 0.313 1.902", "H -0.309 -1.658 -1.149", "H 0.283 -3.027 1.768", "H -2.003 -0.127 -1.355", "H 0.234 2.169 1.213", "H -2.928 1.120 -1.527", "H 2.417 -0.314 -0.295", "H -2.791 -0.057 0.354"], "the products' complex": ["O 1.349 -0.157 -1.466", "Sn 1.431 1.299 0.183", "O 3.337 0.725 0.466", "O 0.969 2.311 1.866", "O -0.647 1.555 -0.503", "Si -1.980 -1.973 -0.530", "F -0.833 -1.554 -1.743", "F -3.129 -2.400 0.637", "F -2.660 -3.009 -1.590", "O -0.699 -2.466 0.434", "O 0.728 -0.419 1.359", "O -2.441 -0.362 -0.497", "O 1.990 2.768 -1.069", "H 0.525 -0.703 -1.578", "H 3.405 0.078 1.185", "H 1.374 3.193 1.849", "H -1.317 0.800 -0.486", "H -1.079 2.313 -0.073", "H 0.244 -1.196 0.947", "H 0.226 -0.166 2.153", "H 2.099 -0.777 -1.448", "H -3.150 -0.155 0.132", "H -0.967 -2.892 1.264", "H 1.226 3.188 -1.493"]}, "run_times": ["search by a learned potential (OrbMol-v2) plus a model of solvation (24 atoms): 689 s on 32 vCPUs (AMD EPYC).", "convergence of saddles, with the descents to their ends, by B3LYP-D4 in C-PCM water, in PySCF, 11 runs (24 atoms): 432 to 1,107 s each on 8 vCPUs (AMD EPYC, Intel Xeon).", "relaxation of the lowest candidates by B3LYP-D4 in C-PCM water, in PySCF, 6 runs (12 to 24 atoms): 405 to 593 s each on 8 vCPUs (AMD EPYC, Intel Xeon).", "search by a learned potential (OrbMol-v2) plus a model of solvation, 5 runs (12 to 24 atoms): 83 to 2,528 s each on 16 vCPUs (AMD EPYC, Intel Xeon).", "vibrations by B3LYP-D4 in C-PCM water, in PySCF, 10 runs (12 to 24 atoms): 145 to 1,133 s each on 16 vCPUs (AMD EPYC, Intel Xeon).", "def2-TZVPD single points in PySCF, in four functionals in SMD water, and in ωB97M-V also in C-PCM and a vacuum, 15 runs (24 atoms): 469 to 946 s each on 8 vCPUs (AMD EPYC, Intel Xeon).", "relaxation of the lowest candidates by B3LYP-D4 in C-PCM water, in PySCF, 4 runs (3 to 12 atoms): 16 to 133 s each on 4 vCPUs (AMD EPYC).", "vibrations by B3LYP-D4 in C-PCM water, in PySCF, 4 runs (3 to 12 atoms): 7 to 235 s each on 4 vCPUs (AMD EPYC, Intel Xeon).", "search by a learned potential (OrbMol-v2) plus a model of solvation, 3 runs (3 to 9 atoms): 10 to 143 s each on 4 vCPUs (AMD EPYC).", "def2-TZVPD single points in PySCF, in four functionals in SMD water, and in ωB97M-V also in C-PCM and a vacuum, 5 runs (3 to 12 atoms): 18 to 291 s each on 4 vCPUs (AMD EPYC)."]}